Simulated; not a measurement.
{"formula": "CaAl2GeO6", "space_group": "C2/c", "property": "electric field gradients and quadrupole couplings", "method": {"name": "r²SCAN", "program": "dft", "known_error": "In our tests on 74 crystals, 83 quadrupole couplings of various elements lay typically 10% from the measured ones, and within 25% four times in five, though small ones can be far off."}, "notes": ["The gradients are for atoms at rest. Vzz is the tensor's principal value of largest size. A coupling is the size of eQVzz/h, for the isotope's tabulated quadrupole moment Q (Stone, IAEA, INDC(NDS)-0833, 2021). A site's number counts its element's sites in the structure's order.", "The remaining notes are on the crystal's structure and ground state.", "The gap in r²SCAN is typically 20 to 30% too narrow, by our tests."], "values": {"sites": {"Ca": {"Vzz_1e21_V_per_m2": 4.11, "asymmetry": 0.67, "isotope": "43Ca", "quadrupole_coupling_size_MHz": 4.05, "highest_NQR_line_MHz": 0.826}, "Al": {"Vzz_1e21_V_per_m2": -0.98, "asymmetry": 0.35, "Vzz_axis": "at 35° to its shortest bond (to O)", "isotope": "27Al", "quadrupole_coupling_size_MHz": 3.46, "highest_NQR_line_MHz": 1.01}, "Ge": {"Vzz_1e21_V_per_m2": -6.28, "asymmetry": 0.55, "isotope": "73Ge", "quadrupole_coupling_size_MHz": 29.8, "highest_NQR_line_MHz": 4.84}, "O1": {"Vzz_1e21_V_per_m2": 10.7, "asymmetry": 0.54, "isotope": "17O", "quadrupole_coupling_size_MHz": 6.61, "highest_NQR_line_MHz": 1.88}, "O2": {"Vzz_1e21_V_per_m2": 3.13, "asymmetry": 0.53, "isotope": "17O", "quadrupole_coupling_size_MHz": 1.94, "highest_NQR_line_MHz": 0.554}, "O3": {"Vzz_1e21_V_per_m2": 8.17, "asymmetry": 0.37, "isotope": "17O", "quadrupole_coupling_size_MHz": 5.06, "highest_NQR_line_MHz": 1.48}}}, "structure": {"cell": {"a": 8.641, "b": 10.691, "c": 5.872, "beta": 115.61}, "sites": [["Ca", "4e", 0, 0.1047, 0.25], ["Al", "8f", 0.1291, 0.4246, 0.1658], ["Ge", "4e", 0, 0.8055, 0.25], ["O", "8f", 0.0959, 0.2655, 0.0454], ["O", "8f", 0.1204, 0.4479, 0.4639], ["O", "8f", 0.1333, 0.0856, 0.6925]], "relaxed_in": "r²SCAN", "starting_structure": "a calculated one from the Alexandria database"}, "ground_state": {"method": "r²SCAN", "program": "dft", "energy_above_hull_meV_per_atom": 84, "magnetic_order": "none"}, "notes_on_the_results": {"notes": ["By Löwdin's projections, Al's p orbital along the axis of Vzz holds 0.40 electrons, and the two across it 0.41 each on average. These counts move charge from anions to cations, so they compare only between sites with like neighbours, and to about 0.03 electron. In our tests an imbalance of under 0.2 electron followed the gradient poorly."]}, "run_times": {"this_property": ["r²SCAN single point with electric field gradients (20 atoms, 175 k-points): 7 s on 16 vCPUs (AMD EPYC).", "r²SCAN single point (20 atoms, 175 k-points): 13 s on 16 vCPUs (AMD EPYC).", "Together these used 5.3 vCPU-minutes."]}}